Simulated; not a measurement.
{"formula": "CaSnTeO6", "space_group": "P312", "property": "elastic stiffness", "method": {"name": "r²SCAN, from the stresses under strains of about 1% with the atoms relaxed, at 0 K", "program": "dft", "known_error": "In our tests of r²SCAN on semiconductors and insulators without moments, the bulk modulus was typically 6% from the measured one (167 crystals), and the shear modulus 4%, mostly too high (57)."}, "notes": ["The constants are the independent ones, in Voigt's notation, with x along a and y in the plane of a and b.", "The first three moduli are a polycrystal's, as Hill's means of Reuss's and Voigt's bounds, and they give the sound speeds and the Debye temperature. The hydrostatic bulk modulus is a single crystal's, in the limit of zero pressure. The minimum conductivity is Cahill's estimate of what vibrations alone would carry in the same solid fully disordered, at high temperature, and isn't the crystal's.", "An elastically stable crystal can still have unstable vibrations.", "The values leave out spin–orbit coupling.", "The remaining notes are on the crystal's structure and ground state.", "The gap in r²SCAN is typically 20 to 30% too narrow, by our tests."], "values": {"bulk_modulus_GPa": 107, "shear_modulus_GPa": 54.9, "young_modulus_GPa": 141, "poisson_ratio": 0.28, "elastically_stable": true, "elastic_constants_GPa": {"C11": 253, "C12": 118, "C13": 55.8, "C33": 112, "C44": 46.1, "C15": -10.3}, "density_g_per_cm3": 5.25, "hydrostatic_bulk_modulus_GPa": 94.8, "bulk_modulus_bounds_GPa": [94.8, 120], "shear_modulus_bounds_GPa": [52.0, 57.7], "universal_anisotropy_index": 0.82, "bulk_over_shear_modulus": 1.95, "young_moduli_along_x_y_z_GPa": [184, 184, 94.7], "linear_compressibilities_along_x_y_z_per_TPa": [1.59, 1.59, 7.38], "longitudinal_sound_speed_km_per_s": 5.86, "transverse_sound_speed_km_per_s": 3.23, "mean_sound_speed_km_per_s": 3.6, "debye_temperature_K": 451, "minimum_lattice_thermal_conductivity_W_per_m_K": 1.2}, "structure": {"cell": {"a": 5.282, "c": 5.007}, "sites": [["Ca", "1a", 0, 0, 0], ["Sn", "1d", "1/3", "2/3", 0.5], ["Te", "1f", "2/3", "1/3", 0.5], ["O", "6l", 0.3762, 0.0187, 0.7169]], "relaxed_in": "r²SCAN", "starting_structure": "a calculated one, made by putting other elements into a structure from the Materials Project or the Crystallography Open Database and relaxing it with the learned potential PET-OMat"}, "ground_state": {"method": "r²SCAN", "program": "dft", "energy_above_hull_meV_per_atom": 0, "magnetic_order": "none"}, "run_times": {"this_property": ["r²SCAN relaxation in a fixed cell for the elastic constants, 4 runs (9 atoms, 150 k-points, 5 steps): 12 to 14 s each on 16 vCPUs (AMD EPYC), summing to 51 s.", "r²SCAN relaxation in a fixed cell for the elastic constants (9 atoms, 150 k-points, 1 step): 14 s on 4 vCPUs (AMD EPYC).", "Together these used 15 vCPU-minutes."]}}